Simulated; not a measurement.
{"fragment": "Ru(hfac)2(CO)2", "formula": "RuC12H2O6F12", "covered_by": "NH*, 6 in the cell, or 3.8 a nm²", "abbreviations": {"hfac": "hexafluoroacetylacetonate, C5HO2F6"}, "face": "Ru(0001)", "about": "Part of a network of reactions for the thermal atomic layer deposition of Ru on itself. The slab was cut from the crystal at rev-vdW-DF2's lattice (a = 2.711, c = 4.276 Å), and is 6.4 Å thick, with its lowest 50% of atoms held. In rev-vdW-DF2's tests of this slab with Cl, CO and an adatom, a finer k-mesh than the energies' moved an energy of adsorption by up to 0.01 eV (0.5%), a wider cell (where the site was the same) by 0.01 eV (0.6%), and more held layers by 0.07 eV (3.3%), where the percentages are of those energies' mean size.", "method": "Plane-wave PAW DFT in our DFT code. rev-vdW-DF2 made the structures and vibrations, from starts that learned potentials proposed, and r²SCAN+rVV10, optB88-vdW and RPBE are single points on those structures. optB88-vdW is close kin to rev-vdW-DF2, so their agreement shows little. RPBE has no dispersion, so it binds large fragments too weakly, to the slab and to each other. A star marks what is adsorbed. Energies are electronic, with no zero-point energy unless they say so. PET-MAD ran with D3 dispersion. The slab is Ru100, with its lowest 50 atoms held, in a cell of 1.59 nm² by 27.5 Å, with a dipole correction. Its k-mesh is 2×2 shifted for structures and 3×3 shifted for energies, which are extrapolated from a Gaussian smearing of 0.2 eV. Each energy had a search for lower electronic states. rev-vdW-DF2's also tested for a magnet, and the other methods have spin only where it found one. In a bond or a structure the slab's atoms are marked (s) and the layer's (l), and z is from the slab's highest atom under the layer alone. Atoms count as bonded within 1.22 times the sum of their covalent radii plus 0.1 Å, and hollows of different stacking aren't told apart. Wavenumbers are with the slab held still, so by the reduced mass the stretch of a bond to one of its atoms is too low, by up to about half where that atom is much the lighter. The layer is held still too, so the stretch of a heavy atom's bond to one of its light atoms can be several times too low. The layer's copies are spectators, and whatever the equation names is added to them. Every structure has that same count, which stay whole on the slab but are arranged anew, and its energy is taken against the layer alone, as its own search arranged it, which needn't be the lowest way. What is added can squeeze the spectators into the rest of a small cell, which can cost more than on a wide face at this coverage. Only a metal atom that is added, bare or in a complex, may bond to spectators, and not if one of its ligands is their like. Any other bond to one counts as another species, and so as another step. Whether such a layer would form, or last at a process's temperature, isn't tested here.", "the_layer_alone_in_rev-vdW-DF2": {"copies_by_their_bonds": {"N to 3 Ru": 6}}, "known_errors": ["Against 9 binding energies of H, O and small molecules on Ru, Rh and Ir, derived from measurements, the mean absolute error was 0.33 eV (29% of the mean size) in rev-vdW-DF2, 0.49 (43%) in r²SCAN+rVV10, 0.33 (29%) in optB88-vdW and 0.29 (25%) in RPBE. In rev-vdW-DF2, all of them were too strong. RPBE's error is mostly that of NH₃ and two alkanes, which it binds too weakly or not at all. In rev-vdW-DF2, 7 differences between them of over 0.2 eV (0.61 on average) were 25% off, and 100% had the right sign. So rev-vdW-DF2 missed our pass mark (0.2 eV and 25%, with differences under 50% off and 85% right in sign). Trends between faces are barely tested. No measured case had a halogen, a precursor or a large ligand, or was on Mo or a compound.", "In all 26 whole reactions that were checked against tabulated enthalpies (of metal halides, carbonyls and RuO₄), all four methods put the way from the gaseous precursor to the film too far uphill, by a mean 1.6 to 1.9 eV a molecule (47% to 57% of the mean size). Their spread doesn't show this error, and how it's shared among the steps is unknown.", "That check is of clean faces. Among spectators only two values were checked, water's binding among O on Ru and CO's barrier to burning among O on Rh (with 0.44 of a layer, against the measured 0.5), and the mean absolute error was 0.18 eV (20% of the mean size) in rev-vdW-DF2, 0.33 (37%) in r²SCAN+rVV10, 0.18 (21%) in optB88-vdW and 0.27 (30%) in RPBE. These are too few for a pass.", "A lower arrangement may exist. A fragment that is no step's reactant has seldom had such a start.", "Of 161 random states and tops on covered faces, a search twice as long from another seed found one lower by over 0.1 eV for 29 (18%), by 1.12 eV at most, and only a higher one for 25. It found one for 1 of the 2 that had none.", "In 14 random cases with no spin in the narrower cells, VASP's r²SCAN+rVV10 gave the saddles' heights over their two ends within 0.008 eV of this program's on average (1.0% of their mean size), and 0.04 eV at worst."], "search": "The learned potential PET-MAD relaxed 56 starts, and then 48 changes to the lowest. The starts brought the free molecule down onto the layer or into a hole in it, or took its poses from the clean face, so a lower form may lie behind a barrier. One more had DFT's state on the clean face, held while the spectators settled. Another learned potential relaxed the lowest again. DFT relaxed 6 of the proposed structures.", "reaction": "Ru(hfac)2(CO)2(g) → Ru(hfac)2(CO)2*", "its_energy_eV": {"covered": {"rev-vdW-DF2": -2.84, "r²SCAN+rVV10": -3.67, "optB88-vdW": -2.92, "RPBE": 0.99, "range": "4.66 eV, 179% of their mean size (0.83 eV without RPBE)", "signs": "differ, but only by RPBE's"}, "clean": {"rev-vdW-DF2": -3.35, "r²SCAN+rVV10": -4.46, "optB88-vdW": -3.48, "RPBE": 1.03}}, "rise_from_the_clean_face_eV": {"rev-vdW-DF2": 0.51, "r²SCAN+rVV10": 0.79, "optB88-vdW": 0.57, "RPBE": -0.04, "range": "0.83 eV, 174% of their mean size (0.28 eV without RPBE)", "signs": "differ, but only by RPBE's"}, "entrance": "PET-MAD pressed the molecule through the layer onto the slab and lifted it off in several ways, and DFT relaxed only the highest point of the lowest one or two, with the height of its centre held and springs that keep its bonds from stretching far, which can raise it. A point whose layer then moved by over 0.8 Å is passed over, so the easiest way in may be lower. It lay 3.5 Å from the slab, and at -0.55 eV against the free molecule in rev-vdW-DF2. So no clear barrier over the gas was seen, but the potential may hide one further in.", "in_rev-vdW-DF2": {"bonded": "Ru to 2 Ru; C to 3 Ru; O to 1 Ru (×3); C to 1 Ru (×3)", "bonded_on_the_clean_face": "O to 1 Ru (×3); C to 1 Ru (×5)", "bonds_to_the_slab_Å": {"Ru1–Ru(s)": [2.96, 3.14], "C2–Ru(s)": [2.04, 2.11, 2.39], "O3–Ru(s)": [2.16], "O20–Ru(s)": [2.14], "C21–Ru(s)": [2.22], "C22–Ru(s)": [2.24], "C24–Ru(s)": [2.2], "O25–Ru(s)": [2.12]}, "own_bonds_Å": {"Ru1–C2": 2.16, "C2–O3": 1.27, "Ru1–C4": 1.84, "C4–O5": 1.16, "Ru1–O6": 2.08, "O6–C7": 1.27, "C7–C8": 1.39, "C8–C10": 1.4, "Ru1–O11": 2.09, "C10–O11": 1.26, "C10–C12": 1.54, "C12–F13": 1.35, "C12–F14": 1.35, "C12–F15": 1.35, "C7–C16": 1.54, "C16–F17": 1.35, "C16–F18": 1.35, "C16–F19": 1.36, "Ru1–O20": 2.13, "O20–C21": 1.39, "C21–C22": 1.44, "C22–C24": 1.48, "Ru1–O25": 2.19, "C24–O25": 1.41, "C24–C26": 1.53, "C26–F27": 1.37, "C26–F28": 1.36, "C26–F29": 1.36, "C21–C30": 1.53, "C30–F31": 1.34, "C30–F32": 1.39, "C30–F33": 1.35}, "bader_charge_e": -1.9, "bader_charges_e": {"Ru1": 1.2, "C2": 0.35, "O3": -1.05, "C4": 0.95, "O5": -1.13, "O6": -1.05, "C7": 0.8, "C8": -0.01, "C10": 0.83, "O11": -1.05, "C12": 1.77, "F13": -0.61, "F14": -0.62, "F15": -0.63, "C16": 1.75, "F17": -0.62, "F18": -0.63, "F19": -0.62, "O20": -1.01, "C21": 0.45, "C22": -0.1, "C24": 0.41, "O25": -1.03, "C26": 1.7, "F27": -0.63, "F28": -0.65, "F29": -0.65, "C30": 1.7, "F31": -0.62, "F32": -0.63, "F33": -0.64}, "work_function_eV": {"the_layer_alone": 4.18, "with_it": 4.81}, "wavenumbers_cm-1": "20 24 30 34 42 53 58 62 67 69 74 82 88 102 108 112 118 124 140 155 176 185 192 211 215 224 233 249 251 255 272 278 279 321 332 344 353 363 390 393 408 434 455 457 464 480 490 495 502 508 514 517 530 538 553 567 571 577 584 617 637 660 678 697 717 727 742 762 774 794 802 864 936 936 947 1001 1028 1064 1074 1082 1093 1104 1127 1129 1146 1153 1164 1197 1205 1230 1282 1283 1388 1460 1524 1581 1950 3060 3162", "to_the_nearest_spectators_Å": ["F28–H(l) 2.45", "F33–H(l) 2.72", "O5–H(l) 2.83"], "structure_Å": "Ru1 0.00 0.00 2.61; C2 0.65 1.66 1.39; O3 0.69 2.82 1.91; C4 -1.34 1.11 3.19; O5 -2.20 1.78 3.59; O6 1.56 0.96 3.61; C7 1.82 0.83 4.85; C8 1.23 0.01 5.80; H9 1.57 0.07 6.83; C10 0.30 -0.97 5.44; O11 -0.17 -1.22 4.30; C12 -0.26 -1.91 6.54; F13 -1.56 -1.61 6.76; F14 -0.19 -3.20 6.17; F15 0.40 -1.77 7.71; C16 2.96 1.78 5.28; F17 2.54 3.06 5.22; F18 3.40 1.53 6.52; F19 4.02 1.66 4.43; O20 -1.39 -1.46 1.92; C21 -1.10 -2.81 2.03; C22 0.20 -3.44 2.05; H23 0.22 -4.41 2.54; C24 1.52 -2.79 1.94; O25 1.49 -1.39 1.81; C26 2.50 -3.20 3.04; F27 2.07 -2.85 4.29; F28 3.71 -2.60 2.90; F29 2.69 -4.54 3.09; C30 -2.17 -3.48 2.88; F31 -2.31 -2.91 4.09; F32 -3.43 -3.39 2.30; F33 -1.95 -4.80 3.09; Ru(s) 0.80 -1.19 -0.19; Ru(s) -0.68 1.09 -0.06; Ru(s) 2.08 1.13 -0.06; Ru(s) 0.70 3.49 -0.15; Ru(s) -1.98 -1.21 -0.12; Ru(s) -0.67 -3.59 -0.01; Ru(s) 2.08 -3.53 -0.06; H(l) 6.03 -2.73 2.14; H(l) -1.88 -7.38 2.22; H(l) -4.66 1.77 2.19"}, "run_times": ["a search for a fragment's layers with the learned potential PET-MAD (162 atoms): 2,599 s on 16 vCPUs (AMD EPYC).", "anneals by molecular dynamics, and relaxations with a learned potential, and not DFT (112 atoms): 93 s on one shared H100.", "relaxations with a learned potential, and not DFT, 2 runs (112 to 145 atoms): 1 to 2 s each on one shared H100.", "rev-vdW-DF2 relaxation of a slab in our DFT code, 10 runs (112 to 145 atoms): 84 to 1,122 s each on 16 vCPUs (AMD EPYC, Intel Xeon).", "rev-vdW-DF2 single point on a slab in our DFT code, with a search for lower electronic states, 5 runs (112 atoms): 53 to 1,368 s each on 16 vCPUs (AMD EPYC).", "a search for a fragment's poses with the learned potential PET-MAD (133 atoms): 2,227 s on 16 vCPUs (AMD EPYC).", "a search for a fragment's poses among spectators with the learned potential PET-MAD (145 atoms): 1,910 s on 16 vCPUs (AMD EPYC).", "a search for spectators' places around a held fragment with the learned potential PET-MAD (145 atoms): 160 s on 16 vCPUs (AMD EPYC).", "r²SCAN+rVV10 single point on a slab in our DFT code, with a search for lower electronic states, 4 runs (112 to 145 atoms): 317 to 678 s each on 16 vCPUs (AMD EPYC).", "optB88-vdW single point on a slab in our DFT code, with a search for lower electronic states, 4 runs (112 to 145 atoms): 142 to 251 s each on 16 vCPUs (AMD EPYC).", "RPBE single point on a slab in our DFT code, with a search for lower electronic states, 4 runs (112 to 145 atoms): 80 to 149 s each on 16 vCPUs (AMD EPYC).", "a run of our DFT code that needed more memory, 3 runs (145 atoms): 381 to 1,077 s each on 16 vCPUs (AMD EPYC, Intel Xeon).", "rev-vdW-DF2 single point on a slab in our DFT code, with a search for lower electronic states, 3 runs (145 atoms): 690 to 803 s each on 32 vCPUs (AMD EPYC).", "rev-vdW-DF2 force constants of an adsorbate by finite differences in our DFT code, 6 runs (145 atoms): 1,453 to 2,238 s each on 16 vCPUs (AMD EPYC, Intel Xeon).", "rev-vdW-DF2 relaxation with a molecule's height held in our DFT code, with the learned potential PET-MAD choosing the steps, 2 runs (145 atoms): 558 to 2,074 s each on 16 vCPUs (AMD EPYC, Intel Xeon)."]}